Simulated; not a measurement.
{"formula": "Ce3Th3O11", "space_group": "Pm", "property": "plasma frequency and Fermi velocity", "method": {"name": "r²SCAN+U (U = 1 eV on Ce)", "program": "The DFT code and BoltzTraP2 26.3.1", "known_error": "In our tests on 28 metals, its plasma frequencies missed the measured ones by 13% in the median and were mostly too high, most of all in the magnets Fe and FeSn, at 1.7 and 2.6 times the measured."}, "notes": ["BoltzTraP2 interpolated the bands from 576 irreducible k-points. The sums over the Fermi surface are at 300 K, without spin–orbit coupling. The plasma frequency is Drude's, unscreened. All electrons are taken to have one mean free path λ, which isn't calculated. Correlations that make electrons heavier are left out.", "These figures depend on the U, and this method can leave a real Mott insulator metallic.", "These are the figures of the magnetic order that is given, and can change much with that order.", "Where Ce's 4f states lie at the Fermi level, their correlation can make the real velocity and plasma frequency far lower.", "The remaining notes are on the crystal's structure and ground state.", "r²SCAN+U can choose the wrong magnetic order, or give one to a crystal that really has none."], "caution": "Some of these results are doubtful; see the notes after them.", "structure": {"cell": {"a": 6.854, "b": 3.927, "c": 9.67, "beta": 89.99}, "sites": [["Ce", "1a", 0, 0, 0], ["Ce", "1a", 0.3459, 0, 0.6541], ["Ce", "1b", 0.5314, 0.5, 0.0076], ["Th", "1a", 0.6835, 0, 0.3369], ["Th", "1b", 0.1838, 0.5, 0.3281], ["Th", "1b", 0.8557, 0.5, 0.6712], ["O", "1a", 0.0124, 0, 0.2458], ["O", "1a", 0.0332, 0, 0.7575], ["O", "1a", 0.3502, 0, 0.4116], ["O", "1a", 0.6633, 0, 0.0774], ["O", "1a", 0.6892, 0, 0.5892], ["O", "1b", 0.176, 0.5, 0.5738], ["O", "1b", 0.2047, 0.5, 0.0643], ["O", "1b", 0.4907, 0.5, 0.771], ["O", "1b", 0.52, 0.5, 0.2539], ["O", "1b", 0.8448, 0.5, 0.9166], ["O", "1b", 0.8489, 0.5, 0.4172]], "relaxed_in": "r²SCAN+U (U = 1 eV on Ce)", "starting_structure": "a calculated one from the Materials Project"}, "values": {"plasma_frequency_eV": 0.3, "rms_fermi_velocity_1e5_m_per_s": 0.25, "resistivity_times_mean_free_path_1e-16_ohm_m2": 223, "lowest_plasma_frequency_eV": 0.05, "highest_plasma_frequency_eV": 0.51, "resistivity_times_mean_free_path_along_best_axis_1e-16_ohm_m2": 82.6, "resistivity_times_mean_free_path_along_worst_axis_1e-16_ohm_m2": null, "spin_polarisation_of_current_percent": 100}, "ground_state": {"method": "r²SCAN+U", "program": "dft", "energy_above_hull_meV_per_atom": 27, "magnetic_order": "ferromagnetic", "kind_of_order_is_decided_in_this_method": false}, "notes_on_the_results": {"notes": ["The plasma frequency is 0.51 eV along b, 0.07 at 16° from the normal to the ab plane and 0.05 at 16° from a, with a root mean square of 0.30.", "The resistivity times λ is 82.6 × 10⁻¹⁶ Ω m² along b, 1100 at 13° from the normal to the ab plane and 2400 at 13° from a, with a harmonic mean of 223. A product of over 999 isn't given as a value, since it is only rough, and the k-mesh's noise can make it far too low.", "The mean plasma frequency is 0.30 eV for the majority spin and 0.00 eV for the minority spin, which add in squares. In these sums the two spins have 0.83 and 0.00 states per eV and atom. With one relaxation time, the current's spin polarisation is 100%, in favour of the majority spin.", "A plasma frequency under 0.2 eV may be mostly the k-mesh's noise.", "The remaining notes are on the crystal's structure and ground state.", "One compound that might be among its lowest competing phases, Ce₁₆O₂₇ (from the Materials Project, space group P1, with 86 atoms in its primitive cell), went uncalculated, so the energy above the hull may be too low.", "The magnetic order is undecided, since the lowest states are too close to rank with confidence.", "The crystal comes out as a metal with its U, which suits insulators: a U favours moments, and an order of charges or orbitals that would open a gap can be missed."]}, "run_times": {"this_property": ["r²SCAN+U single point with band energies, 5 runs (17 atoms, 360 k-points, spin-polarised): from 2.9 min (bands at 216 k-points) to 9.3 min (bands at 576 k-points) on 16 vCPUs, summing to 26 min.", "BoltzTraP2, band interpolation and Boltzmann transport, 3 runs (17 atoms, 3 bands): from 2 s (91 irreducible k-points) to 4 s (216 irreducible k-points) on 4 vCPUs (AMD EPYC), summing to 9 s.", "Together these used 7.0 vCPU-hours."]}}